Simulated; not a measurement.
{"formula": "ZrO2", "space_group": "P2_1/c", "property": "electric field gradients and quadrupole couplings", "method": {"name": "r²SCAN", "program": "dft", "known_error": "In our tests on 74 crystals, 83 quadrupole couplings of various elements lay typically 10% from the measured ones, and within 25% four times in five, though small ones can be far off."}, "notes": ["The gradients are for atoms at rest. Vzz is the tensor's principal value of largest size. A coupling is the size of eQVzz/h, for the isotope's tabulated quadrupole moment Q (Stone, IAEA, INDC(NDS)-0833, 2021). A site's number counts its element's sites in the structure's order.", "The remaining notes are on the crystal's structure and ground state.", "The gap in r²SCAN is typically 20 to 30% too narrow, by our tests."], "caution": "The crystal's structure or ground state is in some doubt; see the notes after the results.", "structure": {"cell": {"a": 5.154, "b": 5.226, "c": 5.331, "beta": 99.41}, "sites": [["Zr", "4e", 0.2239, 0.0421, 0.2903], ["O", "4e", 0.0503, 0.7573, 0.0222], ["O", "4e", 0.4311, 0.1671, 0.6554]], "relaxed_in": "r²SCAN", "starting_structure": "a calculated one from the Open Quantum Materials Database"}, "values": {"sites": {"Zr": {"Vzz_1e21_V_per_m2": 5.55, "asymmetry": 0.06, "isotope": "91Zr", "quadrupole_coupling_size_MHz": 23.6, "highest_NQR_line_MHz": 7.08}, "O1": {"Vzz_1e21_V_per_m2": 1.16, "asymmetry": 0.71, "Vzz_axis": "at 68° to its shortest bond (to Zr)", "isotope": "17O", "quadrupole_coupling_size_MHz": 0.717, "highest_NQR_line_MHz": 0.199}, "O2": {"Vzz_1e21_V_per_m2": 1.08, "asymmetry": 0.65, "Vzz_axis": "towards a neighbouring Zr", "isotope": "17O", "quadrupole_coupling_size_MHz": 0.666, "highest_NQR_line_MHz": 0.187}}}, "ground_state": {"method": "r²SCAN", "program": "dft", "energy_above_hull_meV_per_atom": 0, "magnetic_order": "none"}, "notes_on_the_results": {"notes": ["By Löwdin's projections, O1's p orbital along the axis of Vzz holds 1.67 electrons, and the two across it 1.68 each on average; O2's p orbital along the axis of Vzz holds 1.62 electrons, and the two across it 1.68 each on average. These counts move charge from anions to cations, so they compare only between sites with like neighbours, and to about 0.03 electron. In our tests an imbalance of under 0.2 electron followed the gradient poorly.", "The remaining notes are on the crystal's structure and ground state.", "The crystal's relaxation moved far from the starting structure."]}, "run_times": {"this_property": ["r²SCAN single point with electric field gradients (12 atoms, 280 k-points): 16 s on 4 vCPUs (AMD EPYC).", "r²SCAN single point (12 atoms, 280 k-points): 24 s on 4 vCPUs (AMD EPYC).", "Together these used 2.7 vCPU-minutes."]}}